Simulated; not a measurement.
{"formula": "BaZn(BO3)F", "space_group": "P-6", "property": "surface energy and band edges", "of": {"face": "(1 0 -1 1)", "terminations": ["half a plane of O, with Zn at 1.25 Å beneath it as cut", "half a plane of O, with F at 0.28 Å beneath it as cut"]}, "method": {"name": "r²SCAN on a slab", "program": "dft"}, "notes": ["The cut leaves half of one plane on each side, and a face that ends in a whole plane can have very different values.", "The slab's two sides differ, so its energy and stress are their means, and any pair of numbers is in the order of the terminations.", "The slab is bare and stoichiometric. A learned potential (PET-OMat) chose its cut.", "The remaining notes are on the crystal's structure and ground state.", "The gap in r²SCAN is typically 20 to 30% too narrow, by our tests."], "caution": "Some of these results are doubtful; see the notes after them.", "structure": {"cell": {"a": 5.062, "c": 4.294}, "sites": [["Ba", "1a", 0, 0, 0], ["Zn", "1d", "1/3", "2/3", 0.5], ["B", "1f", "2/3", "1/3", 0.5], ["O", "3k", 0.3837, 0.074, 0.5], ["F", "1c", "1/3", "2/3", 0]], "relaxed_in": "r²SCAN", "starting_structure": "a measured one from the Crystallography Open Database", "slab": {"atoms": 84, "thickness_A": 18.4, "surface_cell": {"a": 6.64, "b": 9.76, "gamma": 73.5}}}, "values": {"mean_surface_energy_J_per_m2": null, "ionisation_energy_eV": null, "electron_affinity_eV": null}, "ground_state": {"method": "r²SCAN", "program": "dft", "energy_above_hull_meV_per_atom": 8, "magnetic_order": "none"}, "notes_on_the_results": {"notes": ["As cut, the slab has an electric field inside, from a polar cut or from charge that passes between its sides, and it wasn't relaxed. Another termination of this face needn't have one. Such a field tilts a slab's levels, and makes its energy depend on its thickness. So its figures are unreliable, and none is given as a value.", "The cut breaks 9.7 Ba–O (2.79 Å), 3.2 Ba–F (2.92 Å), 3.2 Zn–F (2.15 Å), 1.6 B–O (1.38 Å) and 1.6 Zn–O (1.95 Å) bonds per nm², for the two new faces together."], "on_the_method": {"known_error": "None applies, since it gives no value."}}, "run_times": {"this_property": ["The learned potential PET-OMat, first guess at the structure, which DFT may not use (7 atoms): 11 s on 4 vCPUs (AMD EPYC).", "The learned potential PET-OMat, screening and relaxations of candidate slabs, 5 runs (at most 128 atoms): from 1.8 min (1 face) to 7.8 min (12 faces) on 16 vCPUs, summing to 18 min.", "r²SCAN relaxation in a fixed cell, 5 runs (cell with vacuum): from 48 s (35 atoms, 8 k-points, 9 steps) to 98 s (77 atoms, 6 k-points, 11 steps) on 16 vCPUs (AMD EPYC), summing to 5.7 min.", "r²SCAN single point, 13 runs: from 17 s (49 atoms, 4 k-points, cell with vacuum) to 7.1 min (84 atoms, 54 k-points, cell with vacuum) on 16 vCPUs (AMD EPYC), summing to 19 min.", "r²SCAN single point, 7 runs: from 9 s (7 atoms, 192 k-points) to 2.1 min (7 atoms, 2,430 k-points) on 4 vCPUs (AMD EPYC), summing to 4.0 min.", "r²SCAN single point with band energies, 2 runs (cell with vacuum): 76 s (49 atoms, 15 k-points, bands at 35 k-points) and 2.1 min (77 atoms, 12 k-points, bands at 20 k-points) on 16 vCPUs (AMD EPYC).", "r²SCAN single point with band energies (7 atoms, 80 k-points, bands at 1 k-point): 7 s on 4 vCPUs (AMD EPYC).", "HSE06 single point with band energies (7 atoms, 80 k-points, bands at 3 k-points): 10 s on 16 vCPUs (AMD EPYC).", "HSE06 single point, 2 runs (cell with vacuum): 7.4 min (35 atoms, 6 k-points) and 14 min (49 atoms, 4 k-points) on 16 vCPUs (AMD EPYC).", "Together these used 18 vCPU-hours.", "These runs were for 5 cuts of its faces together."]}}